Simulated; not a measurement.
{"formula": "Zr2TiNiPd3As4", "space_group": "Pm", "property": "band gap", "method": {"name": "HSE06, without phonons or spin–orbit coupling", "program": "dft", "known_error": "In our tests HSE06 closed several narrow gaps, of up to 0.3 eV, and an optical one of 0.75 eV. A zero can also be false where the real crystal has a lower symmetry."}, "values": {"band_gap_eV": 0.0}, "structure": {"cell": {"a": 6.474, "b": 3.858, "c": 7.568, "beta": 90.1}, "sites": [["Zr", "1a", 0, 0, 0], ["Zr", "1b", 0.0809, 0.5, 0.3828], ["Ti", "1a", 0.503, 0, 0.8768], ["Ni", "1b", 0.1698, 0.5, 0.7492], ["Pd", "1a", 0.3897, 0, 0.266], ["Pd", "1a", 0.908, 0, 0.6332], ["Pd", "1b", 0.6836, 0.5, 0.1319], ["As", "1a", 0.3084, 0, 0.5916], ["As", "1a", 0.7862, 0, 0.321], ["As", "1b", 0.2924, 0.5, 0.0482], ["As", "1b", 0.7676, 0.5, 0.8066]], "relaxed_in": "r²SCAN", "starting_structure": "a calculated one from the Open Quantum Materials Database"}, "ground_state": {"method": "r²SCAN", "program": "dft", "energy_above_hull_meV_per_atom": 19, "band_gap_eV": 0.0, "magnetic_order": "none"}, "notes_on_the_results": {"notes": ["The valence and conduction bands overlap, by at least 0.35 eV."]}, "run_times": {"this_property": ["HSE06 single point with band energies (11 atoms, 105 k-points, bands at 16 k-points): 56 s on 16 vCPUs (Intel Xeon)."]}}